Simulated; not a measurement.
{"formula": "C14H13Cl2NO2S", "space_group": "P-1", "property": "orbital make-up of the electronic states", "method": {"name": "r²SCAN+rVV10, with Löwdin's projections of the states", "program": "our DFT code", "known_error": "In our tests on 61 crystals, our DFT code and VASP agreed within 0.05 eV on a centre and 1 point on a share nine times in ten, but another choice of orbitals often changes a share by 10 to 60% of itself, and typically moves a centre by 0.1 eV, or by 0.3 for an early metal's d and 0.7 for a metal's p."}, "notes": ["Our DFT code projects the states on free atoms' orbitals, made orthogonal by Löwdin's method, and our own script averages over energy, so counts and shares are approximate.", "A shell's centre is the mean energy of the middle 80% of its filled states, over all its element's atoms, and its marks are the means around their 10% and 90% points. Its count includes its share of the bonds, so a formally empty shell has one too.", "What a shell has below the lowest energy that is counted, as in the 2s bands of N, O and F, is left out, so its count can be short.", "Energies are from the valence-band top, and states are counted down to −12 eV. A shell may have gaps between its marks, so its centre is a mean and needn't be a level. Weight in a distant band can pull a mark far out, and the centre too.", "The shares of the highest filled and the lowest empty state are means over any states that are degenerate with them. Those within 0.3 eV can differ, since a flatter band nearby can outweigh that state.", "The rest of the states lies in shells that aren't named, such as most elements' outer s, or in no orbital, as between the atoms.", "The remaining notes are on the crystal's structure and ground state.", "In a crystal of molecules, the gap in r²SCAN+rVV10 was typically 35 to 45% narrower than by G₀W₀ in our tests."], "structure": {"cell": {"a": 8.069, "b": 8.228, "c": 10.402, "alpha": 86.15, "beta": 88.26, "gamma": 85.66}, "sites": [["C", "2i", 0.0281, 0.2822, 0.0947], ["C", "2i", 0.0639, 0.0316, 0.8339], ["C", "2i", 0.1008, 0.0055, 0.1669], ["C", "2i", 0.1491, 0.1606, 0.1305], ["C", "2i", 0.1393, 0.7488, 0.9046], ["C", "2i", 0.1846, 0.6778, 0.5786], ["C", "2i", 0.183, 0.9073, 0.8688], ["C", "2i", 0.2392, 0.173, 0.5434], ["C", "2i", 0.2879, 0.369, 0.3529], ["C", "2i", 0.3659, 0.6608, 0.6096], ["C", "2i", 0.3521, 0.2681, 0.4554], ["C", "2i", 0.3935, 0.4478, 0.2668], ["C", "2i", 0.4351, 0.5676, 0.7159], ["C", "2i", 0.4767, 0.7424, 0.5273], ["H", "2i", 0.0634, 0.4039, 0.0659], ["H", "2i", 0.0991, 0.1544, 0.8098], ["H", "2i", 0.1091, 0.7386, 0.6527], ["H", "2i", 0.1363, 0.5586, 0.5708], ["H", "2i", 0.1675, 0.7489, 0.4872], ["H", "2i", 0.1462, 0.2545, 0.5902], ["H", "2i", 0.155, 0.3832, 0.3383], ["H", "2i", 0.2787, 0.1857, 0.1277], ["H", "2i", 0.1718, 0.0909, 0.4889], ["H", "2i", 0.3081, 0.1001, 0.6182], ["H", "2i", 0.3637, 0.6592, 0.9817], ["H", "2i", 0.3433, 0.5202, 0.1844], ["H", "2i", 0.4263, 0.8174, 0.4457], ["O", "2i", 0.1633, 0.4262, 0.7923], ["O", "2i", 0.4215, 0.361, 0.9166], ["N", "2i", 0.2596, 0.6217, 0.9421], ["S", "2i", 0.3145, 0.4765, 0.8416], ["Cl", "2i", 0.2507, 0.8511, 0.2112], ["Cl", "2i", 0.3882, 0.9532, 0.8694]], "relaxed_in": "r²SCAN+rVV10", "starting_structure": "a measured one from the Crystallography Open Database"}, "values": {"filled_shells": {"C 2p": {"electrons_per_atom": 2.8, "centre_eV": -4.57, "lower_mark_eV": -8.9, "upper_mark_eV": -0.9}, "H 1s": {"electrons_per_atom": 0.6, "centre_eV": -5.24, "lower_mark_eV": -9.4, "upper_mark_eV": -2.9}, "O 2p": {"electrons_per_atom": 4.8, "centre_eV": -3.6, "lower_mark_eV": -7.1, "upper_mark_eV": -2.1}, "N 2p": {"electrons_per_atom": 3.9, "centre_eV": -5.28, "lower_mark_eV": -10.0, "upper_mark_eV": -1.1}, "S 3p": {"electrons_per_atom": 1.5, "centre_eV": -7.35, "lower_mark_eV": -9.9, "upper_mark_eV": -4.1}, "Cl 3p": {"electrons_per_atom": 5.0, "centre_eV": -3.15, "lower_mark_eV": -6.5, "upper_mark_eV": -1.4}}, "shares_within_0.3_eV_of_the_valence_band_top_percent": {"C 2p": 63, "Cl 3p": 16, "N 2p": 15, "H 1s": 2, "O 2p": 1, "S 3p": 1, "the rest": 2}, "shares_within_0.3_eV_of_the_conduction_band_bottom_percent": {"C 2p": 75, "S 3p": 6, "H 1s": 5, "O 2p": 3, "N 2p": 2, "Cl 3p": 1, "the rest": 8}, "shares_of_the_highest_filled_state_percent": {"C 2p": 65, "Cl 3p": 15, "N 2p": 15, "H 1s": 2, "O 2p": 1, "S 3p": 1, "the rest": 2}, "shares_of_the_lowest_empty_state_percent": {"C 2p": 75, "S 3p": 7, "H 1s": 5, "O 2p": 3, "N 2p": 2, "Cl 3p": 1, "the rest": 7}}, "ground_state": {"method": "r²SCAN+rVV10", "program": "our DFT code", "energy_above_hull_meV_per_atom": 249, "magnetic_order": "none"}, "notes_on_the_results": {"notes": ["The remaining notes are on the crystal's structure and ground state.", "Its volume ends 7% smaller than in the measured structure from which it began. The calculation leaves out thermal and zero-point expansion."]}, "run_times": {"this_property": ["Our DFT code, r²SCAN+rVV10 single point with density of states (66 atoms, 3×3×3 k-mesh, 294-point k-mesh for the density of states): 2.5 min on 16 vCPUs (AMD EPYC)."]}}